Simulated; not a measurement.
{"subject": "A step of wet etching: the Si–Ge bond of SiH₂(GeH₃)–GeH₃, attacked in water by water, helped by F⁻, with 3 further water molecules", "context": "The cluster is a free molecule that stands for one site of SiGe, with no lattice to hold it. The etchant is met in ammonium fluoride. Clusters and etchants are crossed systematically, so this needn't be a workable etch, and one step's rate isn't a film's etch rate.", "cluster_smiles": "[GeH3][SiH2:1][GeH3:2]", "etchant_smiles": "[OH2:3].[F-]", "numbered_atoms": "1 is the centre, 2 leaves it, and 3 or an atom like it attacks. Protons on N, O, S and halogens are free to move, so the names are of the starting forms.", "total_charge": -1, "method": {"search": "A learned potential (OrbMol-v2), with a correction for the solvent that we fitted to DFT, searched at random for the complexes, intermediates and saddles, with protons passing directly or by way of the other molecules. It kept only paths on which the named etchant breaks the named bond, though a water may bind the centre too, and which leave the cluster's other bonds whole. So an attack by another of the molecules, on another bond or on a capping group may be faster. Most of that search ran on a quicker network that we taught to copy the potential, which then refined the lowest. All structures are closed shells, so no path by way of radicals, or of the solid's own electrons and holes, was searched.", "structures_and_vibrations": "B3LYP-D4 in PySCF, in a C-PCM continuum of water with SMD's radii (but at least 2 Å for metals), then converged the lowest candidates, followed each saddle downhill to both its ends by relaxations in short steps, and gave the vibrations, by differences of its forces. Its basis is def2-SVP on H to F, and def2-TZVP on heavier atoms without the main groups' f functions, with diffuse functions on N, chalcogens and halogens. Every structure, vibration and energy here is from DFT or beyond. ", "energies": "Final energies are single points by PySCF, in the def2-TZVPD basis with density fitting, in SMD's continuum of water at 25 °C, with SMD18's radii for Br and I and at least 2 Å for each metal. Elements past Kr have def2's scalar-relativistic core potentials, and there is no other relativity, no spin–orbit coupling and no counterpoise correction. The second continuum is C-PCM, with 1.2 times the van der Waals radii (1.32 Å for H, and at least 2.4 Å for metals) and no surface tensions. The values in a vacuum are on the same structures. There most ions with two or more negative charges don't bind their last electrons, which only the basis holds in. CCSD(T) is a composite estimate of its basis limit in a vacuum, with ωB97M-V's solvation energy added: Hartree–Fock in quadruple zeta, MP2's correlation extrapolated from triple and quadruple zeta (both by PySCF), and Psi4's DLPNO-CCSD(T) less its local MP2 in triple zeta, with its normal cut-offs, but for a tight one on pairs and looser ones on triples. The bases are jun-cc-pV(n+d)Z for H, B to F and Al to Cl, cc-pwCVnZ for the d block, and aug-cc-pwCVnZ less its highest diffuse shell for the heavier p block, with core potentials from Cu on. The d block's outer cores and the heavier p block's d shells are correlated, and other cores are frozen. On 14 small reactions of ours, the local approximation was 0.014 eV (0.6% of their mean size) from canonical CCSD(T) on average, and at most 0.04 eV (3%), and bound every complex a little too weakly.", "charges_and_bond_orders": "Charges, Wiberg's bond orders (both in intrinsic atomic orbitals) and frontier levels are ωB97M-V's in SMD. Atoms are numbered by their lines in that point's own structure, and angles are in degrees.", "free_energies": "A free energy adds to each method's energy the zero-point and thermal terms of a rigid rotor and harmonic oscillator, with Grimme's free-rotor entropy for soft modes, at 1 mol/L. Each state is the lowest arrangement that was found for it, with no symmetry number or entropy of conformers, so values are for one bond. Changes of conformer and of hydrogen bonds, the moves of protons away from an intermediate's centre or within the reactants' and products' complexes, and a metal's uptake of water are all taken to be fast.", "barriers_and_rates": "The barrier is the largest rise in free energy along the path, from the separate reactants, their complex, or any intermediate that is reached before that rise's top. B3LYP-D4, with estimated thermal terms, judges which minima off the path are so reached. But where such a minimum seemed deep enough to raise the barrier, and its way in lay within about 30 kJ/mol of that top, ωB97M-V at 25 °C settles it for all methods. Every method's barrier is along the path that is lowest by ωB97M-V, which needn't be its own lowest. Rates are Eyring's, with no tunnelling or recrossing. The continuum is that of pure water at 25 °C at every temperature, which is a rough stand-in for a hot or concentrated bath, and its own entropy is counted in the energy. Bringing molecules together costs a gas's entropy here, so a barrier from the separate reactants probably grows too fast with temperature, by roughly 15 kJ/mol in 100 K, and these rates give no reliable activation energy."}, "known_errors": "These calculations missed their check against measurements, in every method. On 31 measured rates of molecules in water, ωB97M-V's barriers are 13 kJ/mol (17%) off on average, which is over a hundredfold in rate. It orders 49 of 53 clearly different pairs of molecules' rates rightly, but its differences are about as far off as the measured ones are large. Against 19 etch rates of Si, Ge and their compounds, each taken as one site's barrier, it's 27 kJ/mol (30%) off, and orders only 16 of 21 clear pairs rightly, so it doesn't predict selectivities. Its 22 activation energies are 30 kJ/mol (51%) too low on average. No molecule tested an oxidation, fluoride's attack on Si, or any bond of Si or Ge but Si–O, and nothing tested HfO₂, ZrO₂, a low-k film or any III–V compound but AlN. For bonds of Ge, ωB97M-V rightly makes SiGe slower than Si in TMAH, but with a barrier 40 kJ/mol (46%) too high. That of Ge in H₂O₂ is 57 (83%) too high, which wrongly makes it slower than Si there, though it really etches far faster. Water's own path also runs in such a bath, so a barrier above water's doesn't mean that this etchant slows the step. In our own tests, three new searches in place of the one, with an earlier and less thorough way of following them up, moved 102 barriers by 4 kJ/mol (6%) on average, 13 of them by over 10, and by at most 26. Converging and vibrating the structures again in a triple-zeta basis on every atom moved 21 smaller cases' barriers by 1.2 kJ/mol (1.4%) on average, and by at most 4. The forces leave out the grid's response. Adding it, on a finer grid, moved 34 structures' free energies by 0.3 kJ/mol on average (0.4% of a typical barrier), and by at most 3.", "separate_reactants": {"about": "The zero of every level is the cluster alone at 1 mol/L, and the etchant together with its waters at 1 mol/L, each in the continuum. The etchant's waters are arranged as in a further search, for forms with fewer hydrogen bonds, whose softer vibrations lower the free energy. ", "cluster": {"centre": "Si2", "centre's_charge": 0.28, "centre's_neighbours": [{"atoms": "Si2–Ge3", "group": "GeH₃, which leaves", "length_ang": 2.39, "bond_order": 1.0, "charge": 0.23}, {"atoms": "Si2–Ge1", "group": "GeH₃", "length_ang": 2.391, "bond_order": 1.0, "charge": 0.23, "angle_from_the_leaving_atom": 111}, {"atoms": "Si2–H7", "group": "H", "length_ang": 1.488, "bond_order": 0.96, "charge": -0.12, "angle_from_the_leaving_atom": 110}, {"atoms": "Si2–H8", "group": "H", "length_ang": 1.488, "bond_order": 0.96, "charge": -0.12, "angle_from_the_leaving_atom": 109}], "highest_filled_eV": -9.557, "lowest_empty_eV": 1.316}, "etchant_with_its_waters": {"molecules": "F⁻ + 4 H₂O", "highest_filled_eV": -11.175, "imaginary_modes_counted_as_real_per_cm": ["52i", "10i"]}}, "mechanism": "direct: no adduct of the new group was found to lie on the path", "lowest_path_found": [{"point": "the reactants' complex", "molecules": "Ge₂SiH₈ + F⁻ + 4 H₂O", "free_energy_at_25_C_kJ_per_mol": {"ωB97M-V": 47.1, "PBE0-D3(BJ)": 45.1, "r²SCAN-D4": 44.8, "LC-ωPBE-D3(BJ)": 48.4, "ωB97M-V in C-PCM": 53.4}, "energy_without_thermal_terms_by_ωB97M-V_kJ_per_mol": -25.0, "centre": "Si2", "centre's_charge": 0.28, "centre's_neighbours": [{"atoms": "Si2–Ge3", "group": "GeH₃, which leaves", "length_ang": 2.39, "bond_order": 1.0, "charge": 0.23}, {"atoms": "Si2–Ge1", "group": "GeH₃", "length_ang": 2.39, "bond_order": 1.0, "charge": 0.23, "angle_from_the_leaving_atom": 110}, {"atoms": "Si2–H12", "group": "H", "length_ang": 1.484, "bond_order": 0.96, "charge": -0.12, "angle_from_the_leaving_atom": 110}, {"atoms": "Si2–H13", "group": "H", "length_ang": 1.489, "bond_order": 0.96, "charge": -0.11, "angle_from_the_leaving_atom": 109}]}, {"point": "held point 1", "what": "No lower saddle was found for this part, in which Si2–O4 forms, Si2–Ge3 breaks and H18 moves from O4 to F5. In its place this is the structure relaxed with Si2–Ge3 held apart, from which DFT falls to the bonded side when it's let go.", "force_left_on_that_bond_eV_per_ang": 0.1, "free_energy_at_25_C_kJ_per_mol": {"ωB97M-V": 106.0, "PBE0-D3(BJ)": 111.8, "r²SCAN-D4": 107.6, "LC-ωPBE-D3(BJ)": 131.2, "ωB97M-V in C-PCM": 92.9}, "energy_without_thermal_terms_by_ωB97M-V_kJ_per_mol": 43.9, "centre": "Si2", "centre's_charge": 0.86, "centre's_neighbours": [{"atoms": "Si2–Ge3", "group": "GeH₃, which leaves", "length_ang": 3.907, "bond_order": 0.07, "charge": -0.45}, {"atoms": "Si2–Ge1", "group": "GeH₃", "length_ang": 2.394, "bond_order": 0.97, "charge": 0.18, "angle_from_the_leaving_atom": 70}, {"atoms": "Si2–O4", "group": "OH", "length_ang": 1.686, "bond_order": 0.69, "charge": -0.85, "hydrogen_bonds_accepted": 1, "angle_from_the_leaving_atom": 178}, {"atoms": "Si2–H12", "group": "H", "length_ang": 1.48, "bond_order": 0.94, "charge": -0.15, "angle_from_the_leaving_atom": 77}, {"atoms": "Si2–H13", "group": "H", "length_ang": 1.484, "bond_order": 0.91, "charge": -0.17, "angle_from_the_leaving_atom": 71}]}, {"point": "intermediate 1", "what": "an intermediate with the bond broken and a new group on the centre", "molecules": "GeSiH₆O + GeH₃⁻ + HF + 3 H₂O", "free_energy_at_25_C_kJ_per_mol": {"ωB97M-V": 90.0, "PBE0-D3(BJ)": 89.7, "r²SCAN-D4": 82.7, "LC-ωPBE-D3(BJ)": 112.5, "ωB97M-V in C-PCM": 75.3}, "energy_without_thermal_terms_by_ωB97M-V_kJ_per_mol": 23.3, "centre": "Si2", "centre's_charge": 0.9, "centre's_neighbours": [{"atoms": "Si2–Ge3", "group": "GeH₃, which leaves", "length_ang": 5.133, "bond_order": 0, "charge": -0.39}, {"atoms": "Si2–Ge1", "group": "GeH₃", "length_ang": 2.392, "bond_order": 0.96, "charge": 0.17, "angle_from_the_leaving_atom": 56}, {"atoms": "Si2–O8", "group": "OH", "length_ang": 1.663, "bond_order": 0.75, "charge": -0.9, "hydrogen_bonds_accepted": 1, "angle_from_the_leaving_atom": 57}, {"atoms": "Si2–H12", "group": "H", "length_ang": 1.489, "bond_order": 0.91, "charge": -0.17, "angle_from_the_leaving_atom": 140}, {"atoms": "Si2–H13", "group": "H", "length_ang": 1.484, "bond_order": 0.93, "charge": -0.16, "angle_from_the_leaving_atom": 112}], "imaginary_modes_counted_as_real_per_cm": ["1i"]}, {"point": "saddle 1", "what": "Between the two ends of its descents, H19 moves from O6 to Ge3.", "unstable_mode_per_cm": "1336i", "that_mode_mostly_changes": ["O6–H19", "Ge3–H19"], "free_energy_at_25_C_kJ_per_mol": {"ωB97M-V": 106.4, "PBE0-D3(BJ)": 100.1, "r²SCAN-D4": 86.5, "LC-ωPBE-D3(BJ)": 121.3, "ωB97M-V in C-PCM": 93.0}, "energy_without_thermal_terms_by_ωB97M-V_kJ_per_mol": 49.8, "centre": "Si2", "centre's_charge": 0.89, "centre's_neighbours": [{"atoms": "Si2–Ge3", "group": "GeH₃, which leaves", "length_ang": 4.138, "bond_order": 0, "charge": -0.09}, {"atoms": "Si2–Ge1", "group": "GeH₃", "length_ang": 2.394, "bond_order": 0.95, "charge": 0.16, "angle_from_the_leaving_atom": 124}, {"atoms": "Si2–O6", "group": "OH", "length_ang": 1.64, "bond_order": 0.81, "charge": -0.95, "hydrogen_bonds_accepted": 2, "angle_from_the_leaving_atom": 41}, {"atoms": "Si2–H12", "group": "H", "length_ang": 1.492, "bond_order": 0.9, "charge": -0.18, "angle_from_the_leaving_atom": 126}, {"atoms": "Si2–H13", "group": "H", "length_ang": 1.493, "bond_order": 0.9, "charge": -0.18, "angle_from_the_leaving_atom": 69}], "other_changing_bonds": [{"atoms": "Ge3–H19", "length_ang": 1.828, "bond_order": 0.56}, {"atoms": "O6–H19", "length_ang": 1.26, "bond_order": 0.36}]}, {"point": "the products' complex", "molecules": "GeSiH₆O + GeH₄ + F⁻ + 3 H₂O", "free_energy_at_25_C_kJ_per_mol": {"ωB97M-V": -17.7, "PBE0-D3(BJ)": -1.3, "r²SCAN-D4": -13.5, "LC-ωPBE-D3(BJ)": -9.5, "ωB97M-V in C-PCM": -11.5}, "energy_without_thermal_terms_by_ωB97M-V_kJ_per_mol": -80.2, "centre": "Si2", "centre's_charge": 0.9, "centre's_neighbours": [{"atoms": "Si2–Ge3", "group": "GeH₄, which leaves", "length_ang": 4.225, "bond_order": 0, "charge": 0.39}, {"atoms": "Si2–Ge1", "group": "GeH₃", "length_ang": 2.395, "bond_order": 0.95, "charge": 0.16}, {"atoms": "Si2–O8", "group": "OH", "length_ang": 1.648, "bond_order": 0.78, "charge": -0.94, "hydrogen_bonds_accepted": 0}, {"atoms": "Si2–H12", "group": "H", "length_ang": 1.485, "bond_order": 0.92, "charge": -0.16}, {"atoms": "Si2–H13", "group": "H", "length_ang": 1.491, "bond_order": 0.9, "charge": -0.18}]}], "barrier": {"at_25_C_kJ_per_mol": {"ωB97M-V": 106.4, "PBE0-D3(BJ)": 111.8, "r²SCAN-D4": 107.6, "LC-ωPBE-D3(BJ)": 131.2, "ωB97M-V in C-PCM": 93.0}, "range_over_the_methods_kJ_per_mol": 38.2, "that_range_as_percent_of_ωB97M-V's_barrier": 36, "by_ωB97M-V_it_runs": "from the separate reactants to saddle 1", "its_parts_by_ωB97M-V_kJ_per_mol": {"energy_in_a_vacuum": -26.6, "the_continuum": 76.5, "zero_point_energy": -6.9, "thermal_enthalpy": -6.1, "minus_T_times_entropy": 69.5}, "the_same_rise_by_the_structures'_B3LYP-D4_kJ_per_mol": 105.1}, "rates": [{"celsius": 25, "barrier_by_ωB97M-V_kJ_per_mol": 106.4, "log10_of_the_rate_per_second_with_1_mol_per_L_of_etchant": {"ωB97M-V": -5.8, "PBE0-D3(BJ)": -6.8, "r²SCAN-D4": -6.1, "LC-ωPBE-D3(BJ)": -10.2, "ωB97M-V in C-PCM": -3.5}, "log10_of_the_dilute_rate_constant_from_the_separate_reactants_by_ωB97M-V_L_per_mol_s": -5.8}, {"celsius": 80, "barrier_by_ωB97M-V_kJ_per_mol": 118.8, "log10_of_the_rate_per_second_with_1_mol_per_L_of_etchant": {"ωB97M-V": -4.7, "PBE0-D3(BJ)": -5.3, "r²SCAN-D4": -4.7, "LC-ωPBE-D3(BJ)": -8.2, "ωB97M-V in C-PCM": -2.7}}], "another_path": {"mechanism": "associative: the centre takes a new group, and the bond breaks afterwards", "points": ["the reactants' complex", {"point": "saddle 2", "what": "Between the two ends of its descents, Si2–O6 forms and H20 moves from O6 to F5.", "unstable_mode_per_cm": "217i", "that_mode_mostly_changes": ["F5–H20", "O6–H20", "Si2–O6"], "free_energy_at_25_C_kJ_per_mol": {"ωB97M-V": 103.0, "PBE0-D3(BJ)": 98.2, "r²SCAN-D4": 95.2, "LC-ωPBE-D3(BJ)": 109.3, "ωB97M-V in C-PCM": 86.3}, "energy_without_thermal_terms_by_ωB97M-V_kJ_per_mol": 36.2, "centre": "Si2", "centre's_charge": 0.52, "centre's_neighbours": [{"atoms": "Si2–Ge3", "group": "GeH₃, which leaves", "length_ang": 2.522, "bond_order": 0.78, "charge": 0.03}, {"atoms": "Si2–Ge1", "group": "GeH₃", "length_ang": 2.397, "bond_order": 0.96, "charge": 0.18, "angle_from_the_leaving_atom": 94}, {"atoms": "Si2–O6", "group": "OH₂", "length_ang": 2.011, "bond_order": 0.3, "charge": -0.78, "hydrogen_bonds_accepted": 1, "angle_from_the_leaving_atom": 176}, {"atoms": "Si2–H12", "group": "H", "length_ang": 1.488, "bond_order": 0.91, "charge": -0.16, "angle_from_the_leaving_atom": 92}, {"atoms": "Si2–H13", "group": "H", "length_ang": 1.487, "bond_order": 0.91, "charge": -0.16, "angle_from_the_leaving_atom": 92}], "other_changing_bonds": [{"atoms": "F5–H20", "length_ang": 1.163, "bond_order": 0.38}, {"atoms": "O6–H20", "length_ang": 1.188, "bond_order": 0.45}]}, {"point": "intermediate 2", "what": "an adduct", "molecules": "Ge₂SiH₉O⁻ + HF + 3 H₂O", "free_energy_at_25_C_kJ_per_mol": {"ωB97M-V": 101.4, "PBE0-D3(BJ)": 97.0, "r²SCAN-D4": 93.6, "LC-ωPBE-D3(BJ)": 112.0, "ωB97M-V in C-PCM": 81.0}, "energy_without_thermal_terms_by_ωB97M-V_kJ_per_mol": 32.8, "centre": "Si2", "centre's_charge": 0.6, "centre's_neighbours": [{"atoms": "Si2–Ge3", "group": "GeH₃, which leaves", "length_ang": 2.394, "bond_order": 0.95, "charge": 0.17}, {"atoms": "Si2–Ge1", "group": "GeH₃", "length_ang": 2.602, "bond_order": 0.69, "charge": -0.04, "angle_from_the_leaving_atom": 90}, {"atoms": "Si2–O4", "group": "OH", "length_ang": 1.876, "bond_order": 0.39, "charge": -0.82, "hydrogen_bonds_accepted": 2, "angle_from_the_leaving_atom": 95}, {"atoms": "Si2–H12", "group": "H", "length_ang": 1.488, "bond_order": 0.9, "charge": -0.17, "angle_from_the_leaving_atom": 121}, {"atoms": "Si2–H13", "group": "H", "length_ang": 1.49, "bond_order": 0.9, "charge": -0.17, "angle_from_the_leaving_atom": 119}]}, {"point": "held point 2", "what": "No lower saddle was found for this part, in which Si2–Ge3 breaks. In its place this is the structure relaxed with Si2–Ge3 held apart, from which DFT falls to the bonded side when it's let go.", "force_left_on_that_bond_eV_per_ang": 0.1, "free_energy_at_25_C_kJ_per_mol": {"ωB97M-V": 106.8, "PBE0-D3(BJ)": 113.9, "r²SCAN-D4": 109.5, "LC-ωPBE-D3(BJ)": 131.7, "ωB97M-V in C-PCM": 95.1}, "energy_without_thermal_terms_by_ωB97M-V_kJ_per_mol": 43.8, "centre": "Si2", "centre's_charge": 0.84, "centre's_neighbours": [{"atoms": "Si2–Ge3", "group": "GeH₃, which leaves", "length_ang": 3.907, "bond_order": 0.08, "charge": -0.45}, {"atoms": "Si2–Ge1", "group": "GeH₃", "length_ang": 2.393, "bond_order": 0.97, "charge": 0.18, "angle_from_the_leaving_atom": 70}, {"atoms": "Si2–O6", "group": "OH", "length_ang": 1.694, "bond_order": 0.68, "charge": -0.84, "hydrogen_bonds_accepted": 2, "angle_from_the_leaving_atom": 179}, {"atoms": "Si2–H12", "group": "H", "length_ang": 1.483, "bond_order": 0.92, "charge": -0.16, "angle_from_the_leaving_atom": 72}, {"atoms": "Si2–H13", "group": "H", "length_ang": 1.479, "bond_order": 0.94, "charge": -0.15, "angle_from_the_leaving_atom": 77}], "other_imaginary_modes_counted_as_real_per_cm": ["15i"]}, "intermediate 1", "saddle 1", "the products' complex"], "barrier_at_25_C_kJ_per_mol": {"ωB97M-V": 106.8, "PBE0-D3(BJ)": 113.9, "r²SCAN-D4": 109.5, "LC-ωPBE-D3(BJ)": 131.7, "ωB97M-V in C-PCM": 95.1}}, "net_reaction": {"about": "That bond's reaction with the neutral reagent, between separate molecules in the continuum with no explicit water, each at 1 mol/L but for water, which is pure. Against eight measured equilibria, ωB97M-V's net reactions are 28 kJ/mol (109%) too favourable for the four in which HF replaces a borate's OH, and 6 (47%) off on average for the rest.", "smiles": "O + [GeH3][SiH2][GeH3] >> O[SiH2][GeH3] + [GeH4]", "free_energy_at_25_C_kJ_per_mol": {"ωB97M-V": -59.7, "PBE0-D3(BJ)": -43.1, "r²SCAN-D4": -55.2, "LC-ωPBE-D3(BJ)": -50.8, "CCSD(T)": -54.7, "ωB97M-V in C-PCM": -63.8}, "energy_without_thermal_terms_by_ωB97M-V_kJ_per_mol": -42.2}, "other_saddles_or_held_points": {"about": "These are the structures' own B3LYP-D4 energies, with no thermal terms, above the reactants' complex. None is on the paths above.", "list": [{"between": ["the reactants' complex", "an adduct"], "is_a_saddle": true, "energy_kJ_per_mol": 30.7, "changing_bonds_ang": ["Si–F 2.15"]}, {"between": ["intermediate 2", "an adduct"], "is_a_saddle": true, "energy_kJ_per_mol": 68.4, "changing_bonds_ang": ["Si–Ge 2.56", "Si–O 1.94", "O–H 1.13", "F–H 1.23"]}]}, "starts_in_the_search": 8656, "series": ["Si–GeH₃, with H or GeH₃ on the centre, in which what changes is the number of GeH₃ groups on the centre", "Si(GeH₃)–GeH₃, with H or OH on the centre, in which what changes is the number of OH groups on the centre", "Si(GeH₃)–GeH₃, with H or F on the centre, in which what changes is the number of F groups on the centre", "MH₂ with two M′H₃ groups, one of which leaves, in which what changes is the elements M and M′", "SiH₂(GeH₃)–GeH₃ with each etchant"], "structures_ang": {"the separate cluster": ["Ge -1.961 -0.333 0.190", "Si 0.163 0.576 0.803", "Ge 1.845 -0.081 -0.761", "H -2.370 0.162 -1.212", "H -1.897 -1.874 0.157", "H -3.062 0.081 1.189", "H 0.534 0.108 2.167", "H 0.075 2.062 0.844", "H 1.973 -1.617 -0.805", "H 3.225 0.506 -0.394", "H 1.476 0.410 -2.177"], "the reactants' complex": ["Ge -0.928 0.874 -2.737", "Si 0.534 1.447 -0.936", "Ge -0.708 2.524 0.798", "O -0.472 -2.630 -1.457", "F 0.498 -1.662 2.042", "O -1.726 -1.427 0.753", "O 1.901 -2.578 0.073", "O 1.852 0.336 2.997", "H -1.432 2.164 -3.421", "H -2.158 0.100 -2.223", "H -0.220 0.015 -3.804", "H 1.213 0.237 -0.407", "H 1.584 2.378 -1.434", "H 0.169 2.839 2.030", "H -1.299 3.854 0.282", "H -1.881 1.637 1.266", "H -1.017 -2.175 -0.777", "H 0.414 -2.663 -1.032", "H -0.882 -1.470 1.291", "H -1.948 -0.486 0.701", "H 2.434 -1.832 -0.239", "H 1.394 -2.215 0.858", "H 1.304 -0.410 2.625", "H 1.374 1.142 2.752"], "held point 1": ["Ge -2.050 1.169 0.808", "Si -1.202 -0.374 -0.813", "Ge -5.068 0.006 -1.229", "O 0.459 -0.544 -0.578", "F 2.246 -0.632 -2.197", "O 4.642 -0.206 -0.898", "O 4.014 -0.063 1.764", "O 1.350 -0.538 1.870", "H -0.926 1.531 1.812", "H -3.219 0.577 1.620", "H -2.524 2.484 0.158", "H -1.328 0.108 -2.207", "H -1.838 -1.708 -0.684", "H -5.718 1.303 -0.537", "H -5.607 -0.992 -0.091", "H -6.335 -0.243 -2.192", "H 5.221 -0.959 -1.090", "H 1.484 -0.598 -1.527", "H 4.267 -0.096 0.807", "H 3.816 -0.389 -1.395", "H 2.321 -0.322 1.868", "H 4.259 0.826 2.061", "H 0.916 0.215 2.302", "H 0.820 -0.554 0.369"], "intermediate 1": ["Ge 1.358 -0.663 2.817", "Si 2.711 0.111 1.003", "Ge -2.422 0.188 0.959", "O 0.131 -1.618 -1.056", "F -0.826 2.073 -2.880", "O -0.184 2.126 -0.587", "O -0.958 -0.611 -3.362", "O 1.819 0.293 -0.389", "H 0.682 -2.005 2.465", "H 2.222 -0.883 4.078", "H 0.251 0.351 3.165", "H 3.837 -0.836 0.779", "H 3.279 1.449 1.301", "H -2.804 0.042 2.505", "H -3.884 -0.191 0.425", "H -1.871 -1.320 0.842", "H -0.567 -1.540 -0.376", "H -0.294 -1.290 -1.888", "H 0.607 1.533 -0.498", "H -0.542 2.107 -1.861", "H -1.889 -0.856 -3.470", "H -0.964 0.365 -3.239", "H 1.215 -0.468 -0.658", "H -0.905 1.644 -0.074"], "saddle 1": ["Ge -3.226 1.701 -0.518", "Si -2.303 -0.508 -0.585", "Ge 1.530 -1.360 -1.893", "O 0.361 1.759 0.825", "F 2.652 -0.877 2.641", "O -0.767 -0.514 -0.010", "O 2.833 0.779 0.900", "O -0.030 -1.751 2.330", "H -4.645 1.758 -1.132", "H -2.345 2.697 -1.308", "H -3.332 2.240 0.927", "H -3.184 -1.421 0.198", "H -2.327 -0.987 -1.999", "H 2.931 -0.713 -1.542", "H 1.961 -2.870 -1.996", "H 1.451 -0.985 -3.420", "H -0.108 0.939 0.505", "H 0.197 2.427 0.142", "H 0.146 -0.886 -0.796", "H 1.930 1.212 0.838", "H 2.947 0.316 0.049", "H 0.894 -1.468 2.459", "H -0.310 -1.310 1.492", "H 2.741 -0.175 1.896"], "the products' complex": ["Ge -2.306 0.601 -0.964", "Si -1.900 -0.190 1.259", "Ge 0.680 -2.879 -0.731", "O 1.320 1.376 -1.874", "F 1.398 1.310 0.770", "O -0.238 3.357 1.156", "O 3.419 -0.391 1.004", "O -0.302 -0.400 1.602", "H -1.522 -0.200 -2.025", "H -3.810 0.478 -1.299", "H -1.923 2.088 -1.127", "H -2.556 -1.510 1.446", "H -2.538 0.764 2.210", "H 1.523 -2.995 0.552", "H 1.065 -4.023 -1.689", "H -0.813 -2.992 -0.381", "H 0.692 0.684 -2.130", "H 0.954 -1.530 -1.411", "H 0.395 2.611 1.009", "H 0.364 0.277 1.276", "H 3.013 -1.253 0.827", "H 2.672 0.253 0.920", "H 1.337 1.337 -0.885", "H -0.923 3.225 0.483"], "saddle 2": ["Ge 1.193 1.180 0.564", "Si 0.622 0.046 -1.469", "Ge 2.464 1.154 -2.788", "O -0.370 -2.451 1.673", "F -2.393 -1.985 -1.969", "O -0.929 -0.832 -0.536", "O -2.456 0.831 0.985", "O -1.853 -0.691 3.195", "H 0.821 0.431 1.865", "H 2.709 1.489 0.635", "H 0.468 2.548 0.621", "H 1.172 -1.311 -1.730", "H -0.431 0.603 -2.359", "H 3.931 0.787 -2.373", "H 2.469 0.849 -4.327", "H 2.502 2.721 -2.767", "H -0.848 -1.851 2.298", "H 0.564 -2.371 1.916", "H -0.668 -1.446 0.191", "H -1.664 -1.423 -1.258", "H -2.005 1.689 1.003", "H -1.913 0.274 0.367", "H -1.300 -0.173 3.800", "H -2.085 -0.066 2.463"], "intermediate 2": ["Ge 1.319 2.296 2.901", "Si 0.996 0.849 0.764", "Ge -1.200 0.262 1.514", "O 0.862 -0.100 -0.849", "F 2.622 0.173 -2.431", "O -2.085 -2.234 -2.128", "O -1.378 0.413 -2.306", "O 0.173 -2.778 -0.650", "H 1.307 1.597 4.313", "H 0.342 3.503 3.170", "H 2.709 3.039 2.963", "H 1.228 2.079 -0.041", "H 2.152 0.025 1.219", "H -2.090 1.527 1.601", "H -1.146 -0.316 2.950", "H -1.978 -0.765 0.651", "H 0.688 -1.067 -0.737", "H 1.848 0.046 -1.726", "H -2.065 -2.644 -3.005", "H -1.889 -1.275 -2.284", "H -1.110 0.710 -3.188", "H -0.530 0.305 -1.800", "H -0.107 -2.973 0.257", "H -0.669 -2.671 -1.159"], "held point 2": ["Ge 1.180 1.232 0.257", "Si 0.165 -0.303 -1.273", "Ge 2.989 1.691 -3.093", "O -0.308 -2.324 1.755", "F -2.968 -2.297 -1.518", "O -1.054 -1.144 -0.452", "O -2.704 0.555 1.160", "O -1.523 -0.527 3.399", "H 2.716 1.114 0.274", "H 0.807 2.690 -0.078", "H 0.672 0.940 1.689", "H 1.136 -1.288 -1.808", "H -0.554 0.364 -2.380", "H 4.319 0.998 -2.516", "H 3.673 2.067 -4.501", "H 3.324 3.117 -2.431", "H -0.702 -3.199 1.895", "H -0.722 -1.733 2.437", "H -0.776 -1.653 0.380", "H -2.201 -1.839 -1.099", "H -2.440 1.469 0.972", "H -2.202 0.014 0.516", "H -0.867 0.092 3.757", "H -1.961 -0.037 2.660"]}, "run_times": ["search by a learned potential (OrbMol-v2) plus a model of solvation (24 atoms): 518 s on 32 vCPUs (AMD EPYC).", "convergence of saddles, with the descents to their ends, by B3LYP-D4 in C-PCM water, in PySCF, 10 runs (24 atoms): 123 to 1,190 s each on 8 vCPUs (AMD EPYC, Intel Xeon).", "relaxation of the lowest candidates by B3LYP-D4 in C-PCM water, in PySCF, 5 runs (24 atoms): 86 to 466 s each on 8 vCPUs (AMD EPYC, Intel Xeon).", "vibrations by B3LYP-D4 in C-PCM water, in PySCF, 8 runs (24 atoms): 696 to 928 s each on 16 vCPUs (AMD EPYC, Intel Xeon).", "search by a learned potential (OrbMol-v2) plus a model of solvation, 2 runs (11 to 13 atoms): 15 to 417 s each on 16 vCPUs (AMD EPYC, Intel Xeon).", "relaxation of the lowest candidates by B3LYP-D4 in C-PCM water, in PySCF, 5 runs (3 to 13 atoms): 17 to 125 s each on 4 vCPUs (AMD EPYC).", "vibrations by B3LYP-D4 in C-PCM water, in PySCF, 5 runs (3 to 13 atoms): 7 to 201 s each on 4 vCPUs (AMD EPYC).", "search by a learned potential (OrbMol-v2) plus a model of solvation, 3 runs (3 to 9 atoms): 10 to 30 s each on 4 vCPUs (AMD EPYC).", "def2-TZVPD single points in PySCF, in four functionals in SMD water, and in ωB97M-V also in C-PCM and a vacuum, 13 runs (3 to 24 atoms): 18 to 920 s each on 4 vCPUs (AMD EPYC, Intel Xeon)."]}